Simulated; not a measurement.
{"title": "A matched pair for the selective deposition of Ru: Ru(tmm)(CO)₃, with EtOH as the inhibitor, on Ru(0001) and on Ta₂O₅", "precursor": "Ru(tmm)(CO)₃ [tricarbonyl(trimethylenemethane)ruthenium]", "inhibitor": "EtOH [ethanol]", "co-reactant": "H₂ [hydrogen]", "series": ["Selective deposition: Ru(tmm)(CO)₃ [tricarbonyl(trimethylenemethane)ruthenium], after each inhibitor, on two surfaces. The first is bare Ru(0001), and the second is amorphous Ta₂O₅ with 4.7 OH per nm²", "Selective deposition: Ru(tmm)(CO)₃ [tricarbonyl(trimethylenemethane)ruthenium], after EtOH [ethanol], on two surfaces. The first is bare Ru(0001), and the second is each member in turn"], "method": "Plane-wave PAW DFT, on periodic slabs. Learned potentials quenched any glass and proposed the poses and paths, and r²SCAN+rVV10 refined the lowest, so it gives the structures, bond lengths and charges. The other functionals' energies are single points on those structures, with hybrids only where the slab has a gap. A lower pose or path may exist, and only a few sorts of first reaction were searched. On a layer those were up to three sorts at what is left of the surface, and one attack on the inhibitor.", "known_errors": "Such calculations failed our test of whether they predict a measured selectivity. A kinetic rule, which we fixed beforehand, turned their energies into a call of growth on one surface, on the other, or with no selectivity. It was right for 22 of 50 published cases (44%), where always saying “no selectivity” is right for 25. Of the 25 selective cases it got 6 and had 3 backwards, and it called 9 of the other 25 selective. Where all the functionals agreed it was right for 19 of 38. On 24 further cases it got 11, as does that same guess. This tests the slabs, the energies and that rule together, and says nothing of any one energy's accuracy. The simpler comparisons of rates that are given here weren't tested themselves, and neither they nor the methods' agreement should be read as a forecast of whether or where a film grows. Each surface is one small, ideal patch, which is taken to stay as it is. A rate is that of the most reactive site that was found, however scarce, so a face with few such sites can seem as reactive as one with many. Steps, grain boundaries, dirt, later reactions, the precursor's decomposition in the gas and the growth of nuclei are left out, so a ratio of first steps' rates isn't a film's selectivity. This method's transition states missed our check against measurements: r²SCAN+rVV10 put 18 of 19, mostly of small molecules on silicon and metals, lower against the gas than experiments do, and was off by 0.38 eV on average (76% of their mean size, or 3.7 decades in a rate at 250 °C), and rev-vdW-DF2 by 0.30 eV (59%). A second check judged r²SCAN+rVV10's mean errors by pass marks that we fixed beforehand. Its measurements are mostly of small molecules, and its desorptions mostly of weakly bound ones, near 200 K. The 55 free-energy barriers to desorption from metals were 22% off, mostly too high, which passes, but is no better than guessing one value for all (rev-vdW-DF2 was 30% off, mostly too low, and misses). Without Au and Ag r²SCAN+rVV10's error is 32%, which would miss. The 31 on bare oxides and graphite were 18% off, which passes (rev-vdW-DF2 was 29% off, and misses). The 20 prefactors of desorption were 1.5 decades off, mostly too high, which only just passes, but is no better than guessing one value for all. The 16 free-energy barriers to a first reaction on metals were 26% off, mostly too low, which misses (rev-vdW-DF2 was 26% off, mostly too low, and misses). The 14 free-energy barriers to a layer's decomposition on metals were 51% off, mostly too high, which misses, and is no better than guessing one value for all (rev-vdW-DF2 was 50% off, and misses). The worst was four times too high, in a perfect layer that left its fragments no free site, and 3 more layers gave no value. The 10 chances that a precursor reacts at a collision were 4.2 decades off, too high in 8, which misses, and is no better than guessing one value for all (rev-vdW-DF2 was 4.0 decades off, too high in 8, and misses). About half of those references are our estimates from the dose that saturates a face, whereas the calculation is for its best site. The 12 chances that H₂ or CH₄ reacts at a collision with a metal were 1.6 decades off, too high in 12, which passes (rev-vdW-DF2 was 1.0 decades off, too high in 10, and passes). The 43 full layers' densities were 27% off, which misses. On metals the outcome was right for 42 of 43 molecules that react on heating, and 18 of 27 that leave whole, which misses. Another 5 of its slowest cases hadn't ended. No rate was checked for a precursor of Mo, Ru or Hf, on a native oxide, or for any precursor on a layer. The Ta₂O₅ slab isn't in its lowest form. The values here count from the slab as it was prepared, unless they say otherwise.", "definitions": "Energies are electronic ones, in eV, with no zero-point term. A binding energy, a top and a reaction energy count from the surface and the molecule apart, and are negative where they lie lower. A reaction's top is its highest saddle, or what stands in for one, and its products may lie higher still. Its barrier is that top above the whole molecule's bound state, as it's given. No barrier was searched between that state and the gas or a path's start, so the desorption barrier is taken as the binding's size. A reaction's values are those of the site where its path was followed, and its product may lie lower at another. A table of the fastest reaction's rates takes each method's own fastest at each temperature. But on a layer each reaction's way in from the gas was followed too, and gives the top where it's the harder step. A layer's loss counts from the intact layer, with any co-reactant apart. It's that of one of the better-held molecules, so a weaker one may go sooner, and the last ones later. A method that has no value for it is given r²SCAN+rVV10's in the fates. Those and the uptakes are a freshly dosed layer's, before any co-reactant. A star marks what is bound to the surface, and ·H a molecule or ligand that has taken up a hydrogen.", "rates": {"about": "Rates are by transition-state theory, from each named method's energies on r²SCAN+rVV10's structures, with a value for each temperature. The spread is the range of the methods' logarithms. rev-vdW-DF2 and optB88-vdW are close kin, so their agreement shows little. Gases are ideal, with their translation, rigid rotation, symmetry number and spin. Calculated vibrations are r²SCAN+rVV10's harmonic ones, of the whole molecule and of the surface's light atoms that it engages. A small imaginary one counts as real, and any under 50 cm⁻¹ is raised to that. Vibrations from the clean face are r²SCAN+rVV10's harmonic ones for the same sort of state without the inhibitor, so they leave out any entropy that crowding takes. Estimated vibrations come from a rule of ours, which turns a gas's rigid motions into soft vibrations and is fitted to calculated ones, so their prefactors are only typical ones. On 919 calculated states, most of them outside that fit, it misses the free energy's thermal part by 12% on average (about 13-fold in a rate at 280 °C), and by far more with bulky ligands, so it's shifted to match a like calculated state where there is one. For a bulky precursor that is bonded or reacting on an insulator's layer, that shift instead comes from fits of ours to how tightly its structure is held, made on about 4,000 calculated states. With each face left out in turn, they miss those states' thermal part by 5% on average (about threefold in a rate at 250 °C). They're less sure in the most crowded states, and at a top that is no saddle. On a conductor's layer the same fits are used, and are less sure, since they were made on insulators. They're corrected there by half of their mean miss on the clean face, for that precursor or else for others. Every site is taken to cover 0.2 nm², to match the calculated one, to ignore its neighbours and to trap each molecule that strikes it while it's empty. Desorption follows from that by detailed balance. “At once” marks a constant over kT/h, about 10¹³ s⁻¹, where this theory fails and no spread is given. A reaction's rate is how fast an unreacted site is converted for good, if that were its only reaction. A product can fall back until its by-product leaves, or until a further step uses it up, which is assumed to take a second. Only the time that a site spends unreacted is counted, unless a reaction's note says otherwise, so a rate can exceed that step's. A layer's group that leaves as a molecule counts as lost only once it's in the gas. An H atom that splits off an arriving molecule on a metal is assumed not to return. The rate includes the wait for a molecule, so it can't exceed the collisions, and methods that all reach that limit may still differ on the barrier. Tunnelling, other conformers and a weakly bound molecule's free gliding are left out, so the spread isn't the whole error. These are single steps on an ideal face, and not rates of growth.", "celsius": [150, 250, 350], "pressures_Pa": {"precursor": 10, "inhibitor": 100, "co-reactant": 100}}, "surfaces": {"Ru(0001)": {"is": "bare Ru(0001)", "work_function_eV": {"r²SCAN+rVV10": 5.15}}, "Ta₂O₅": {"is": "amorphous Ta₂O₅ with 4.7 OH per nm²", "note": "This is one patch of 1.3 nm² of one glass, whose sites differ from each other and from other patches'.", "slab's_band_edges_from_the_vacuum_eV": {"r²SCAN+rVV10": {"highest_filled": -6.63, "lowest_empty": -2.87}, "HSE06-D3(BJ)": {"highest_filled": -7.41, "lowest_empty": -2.54}}}}, "precursor_on_the_clean_surfaces": {"Ru(0001)": {"cell": "1.01 nm², 64 atoms before the gas, 3×3 k-points and 540 eV", "doubts": ["Some of these results are doubtful; see the notes after them."], "whole_molecule": {"held_by": "10 bonds between its C and the face's Ru, 3 bonds between its Ru and the face's Ru and 1 bond between its O and the face's Ru", "shortest_distances_Å": {"its C to the face's Ru": 2.0, "its Ru to the face's Ru": 2.66, "its O to the face's Ru": 2.19}, "its_most_stretched_bond": "Ru–C, by 61%", "bader_charge_of_the_bound_molecule_e": -1.39, "binding_energy_eV": {"r²SCAN+rVV10": -4.17, "rev-vdW-DF2": -3.54, "optB88-vdW": -3.2, "spread": "0.97 eV (23%)"}, "vibrations": "calculated", "desorption": {"log10_prefactor_per_second_at_250_C": 18.9, "log10_rate_constant_per_second": {"r²SCAN+rVV10": [-32.3, -22.5, -15.8], "rev-vdW-DF2": [-24.7, -16.3, -10.7], "optB88-vdW": [-20.7, -13.1, -8.0], "spread": [11.6, 9.4, 7.8]}}}, "fastest_reaction_by_r²SCAN+rVV10_at_250_C": {"equation": "Ru(tmm)(CO)₃ → C₇H₅O₃Ru* + H*, by C–H scission", "doubts": ["Its top is the highest structure on the lowest way through all that DFT's search calculated, and may be no true saddle.", "Some of these results are doubtful; see the notes after them."], "sort": "scission of one of its C–H bonds", "lengths_at_its_top_Å": {"C–H, parting": 1.57}, "bader_charge_of_the_gas's_atoms_at_its_end_e": -1.74, "reaction_energy_eV": {"r²SCAN+rVV10": -4.55, "rev-vdW-DF2": -3.88, "optB88-vdW": -3.49, "spread": "1.06 eV (23%)"}, "vibrations": "calculated", "log10_prefactor_per_second_at_250_C": 13.1, "notes_on_the_results": {"doubts": ["An approximate top stands in for its transition state, so its rate is rough."]}}, "other_reactions": [{"equation": "Ru(tmm)(CO)₃ → Ru(tmm)(CO)₂* + CO*", "doubts": ["Some of these results are doubtful; see the notes after them."], "r²SCAN+rVV10": {"reaction_energy_eV": -4.26}, "notes_on_the_results": {"doubts": ["At 250 °C its product mostly falls back.", "Its top has no imaginary vibration among the atoms that were moved, so it's very flat, or needs more of the face to move.", "Its reaction energy is that of a lower form of the product, to which no way was calculated."]}}], "notes_on_the_results": {"doubts": ["The bound molecule has a bond far longer than in the gas (Ru–C, by 61%), so it's only loosely called whole. Its binding, and the barriers that count from it, are those of a molecule that has already opened or partly come apart."]}}, "Ta₂O₅": {"cell": "1.27 nm², 102 atoms before the gas, 1×1 k-points and 540 eV", "whole_molecule": {"held_by": "1 hydrogen bond between its O and the face's H", "shortest_distances_Å": {"its O to the face's H": 2.14}, "bader_charge_of_the_bound_molecule_e": 0.0, "binding_energy_eV": {"r²SCAN+rVV10": -0.96, "rev-vdW-DF2": -0.75, "optB88-vdW": -1.06, "HSE06-D3(BJ)": -1.12, "ωB97M-V": -1.04, "spread": "0.37 eV (39%)"}, "vibrations": "calculated", "desorption": {"log10_prefactor_per_second_at_250_C": 17.5, "log10_rate_constant_per_second": {"r²SCAN+rVV10": [7.3, 9.3, 10.6], "rev-vdW-DF2": [9.9, 11.4, 12.4], "optB88-vdW": [6.1, 8.3, 9.8], "HSE06-D3(BJ)": [5.5, 7.8, 9.3], "ωB97M-V": [6.4, 8.5, 10.0], "spread": [4.4, 3.6, 3.1]}}}, "fastest_reaction_by_r²SCAN+rVV10_at_250_C": {"equation": "O–H* + Ru(tmm)(CO)₃ → O–Ru(CO)₃(tmm·H)*", "doubts": ["Some of these results are doubtful; see the notes after them."], "sort": "addition of the face's O–H to its tmm ligand and its Ru", "lengths_at_its_top_Å": {"O–H, parting": 1.45, "H–C, forming": 1.35, "Ru–O, forming": 3.2}, "bader_charge_of_the_gas's_atoms_at_its_end_e": 0.71, "reaction_energy_eV": {"r²SCAN+rVV10": -1.41, "rev-vdW-DF2": -1.19, "optB88-vdW": -1.57, "HSE06-D3(BJ)": -1.49, "ωB97M-V": -1.54, "spread": "0.38 eV (27%)"}, "vibrations": "calculated", "log10_prefactor_per_second_at_250_C": 12.9, "notes_on_the_results": {"doubts": ["A path with a saddle 0.24 eV lower was passed over, for its poorer product or its other stages.", "Its reaction energy is that of a lower form of the product, to which no way was calculated."]}}, "other_reactions": [{"equation": "Ru(tmm)(CO)₃ → Ru(tmm)(CO)₂* + CO", "r²SCAN+rVV10": {"reaction_energy_with_the_by_product_in_the_gas_eV": 0.4}}]}}, "inhibitor_on_the_clean_surfaces": {"Ru(0001)": {"cell": "1.01 nm², 64 atoms before the gas, 3×3 k-points and 540 eV", "whole_molecule": {"held_by": "1 bond between its O and the face's Ru", "shortest_distances_Å": {"its O to the face's Ru": 2.25}, "bader_charge_of_the_bound_molecule_e": 0.02, "binding_energy_eV": {"r²SCAN+rVV10": -1.01, "rev-vdW-DF2": -0.82, "optB88-vdW": -0.85, "spread": "0.19 eV (19%)"}, "vibrations": "calculated", "desorption": {"log10_prefactor_per_second_at_250_C": 16.4, "log10_rate_constant_per_second": {"r²SCAN+rVV10": [5.4, 7.5, 8.9], "rev-vdW-DF2": [7.6, 9.3, 10.5], "optB88-vdW": [7.2, 9.0, 10.2], "spread": [2.2, 1.8, 1.6]}}}, "fastest_reaction_by_r²SCAN+rVV10_at_250_C": {"equation": "EtOH → C₂H₅O* + H*, by C–H scission", "doubts": ["Some of these results are doubtful; see the notes after them."], "sort": "scission of one of its C–H bonds", "lengths_at_its_top_Å": {"C–H, parting": 1.52}, "bader_charge_of_the_gas's_atoms_at_its_end_e": -0.55, "reaction_energy_eV": {"r²SCAN+rVV10": -1.32, "rev-vdW-DF2": -1.01, "optB88-vdW": -0.89, "spread": "0.43 eV (33%)"}, "vibrations": "calculated", "log10_prefactor_per_second_at_250_C": 12.0, "notes_on_the_results": {"doubts": ["By r²SCAN+rVV10 at 250 °C its H could return within a second, so its rate holds only if that H is carried off."]}}, "other_reactions": [{"equation": "EtOH → OEt* + H*, by O–H scission", "r²SCAN+rVV10": {"reaction_energy_eV": -1.74}}]}, "Ta₂O₅": {"cell": "1.27 nm², 102 atoms before the gas, 1×1 k-points and 540 eV", "whole_molecule": {"held_by": "1 bond between its O and the face's Ta and 1 hydrogen bond between its H and the face's O", "shortest_distances_Å": {"its O to the face's Ta": 2.3, "its H to the face's O": 2.2}, "bader_charge_of_the_bound_molecule_e": 0.06, "binding_energy_eV": {"r²SCAN+rVV10": -1.2, "rev-vdW-DF2": -1.05, "optB88-vdW": -1.24, "HSE06-D3(BJ)": -1.15, "ωB97M-V": -1.25, "spread": "0.20 eV (17%)"}, "vibrations": "calculated", "desorption": {"log10_prefactor_per_second_at_250_C": 17.1, "log10_rate_constant_per_second": {"r²SCAN+rVV10": [4.2, 6.7, 8.4], "rev-vdW-DF2": [6.0, 8.1, 9.6], "optB88-vdW": [3.8, 6.4, 8.1], "HSE06-D3(BJ)": [4.8, 7.2, 8.8], "ωB97M-V": [3.7, 6.2, 8.0], "spread": [2.3, 1.9, 1.6]}}}, "fastest_reaction_by_r²SCAN+rVV10_at_250_C": {"equation": "OH* + EtOH → OEt* + H₂O", "sort": "condensation of its O–H with the face's O–H group", "lengths_at_its_top_Å": {"O–H, parting": 1.18, "H–O, forming": 1.24, "Ta–O, forming": 2.06}, "reaction_energy_with_the_by_product_in_the_gas_eV": {"r²SCAN+rVV10": -0.31, "rev-vdW-DF2": -0.3, "optB88-vdW": -0.37, "HSE06-D3(BJ)": -0.34, "ωB97M-V": -0.33, "spread": "0.07 eV (23%)"}, "desorption_barrier_of_the_by_product_eV": {"r²SCAN+rVV10": 0.76, "rev-vdW-DF2": 0.64, "optB88-vdW": 0.69, "HSE06-D3(BJ)": 0.63, "ωB97M-V": 0.73, "spread": "0.13 eV (17%)"}, "vibrations": "calculated", "log10_prefactor_per_second_at_250_C": 12.5}, "other_reactions": [{"equation": "EtOH → OEt* + H*, by O–H scission", "r²SCAN+rVV10": {"reaction_energy_eV": -1.06}, "notes_on_the_results": {"doubts": ["At 250 °C its product mostly falls back.", "A path with a saddle 0.19 eV lower was passed over, for its poorer product or its other stages."]}}]}}, "inhibitor_layers": {"Ru(0001)": {"form": "a layer of C₂H₅O from EtOH, held by O–Ru bonds (EtOH → C₂H₅O* + ½ H₂)", "molecules_in_the_cell": 9, "molecules_per_nm2": 5.7, "height_Å": 4.6, "bonds_to_the_face": {"O–Ru": {"for_each_molecule": 2.6, "mean_Å": 2.17}}, "share_of_the_face_hidden_from_above": 0.93, "widest_opening_from_above_Å": 1.1, "widest_opening_with_one_missing_Å": 1.6, "energy_of_adding_the_first_eV": {"r²SCAN+rVV10": -1.15, "rev-vdW-DF2": -1.01, "optB88-vdW": -1.08, "spread": "0.14 eV (12%)"}, "loss_by_heat": {"equation": "C₂H₅O* → C₂H₄O + H*", "doubts": ["Some of these results are doubtful; see the notes after them."], "note": "In r²SCAN+rVV10 its top is crossed far faster than this, and the rate is set by the escape of what leaves.", "reaction_energy_with_the_by_product_adsorbed_eV": {"r²SCAN+rVV10": -0.02, "rev-vdW-DF2": -0.02, "optB88-vdW": 0.07, "spread": "0.09 eV"}, "reaction_energy_with_the_by_product_in_the_gas_eV": {"r²SCAN+rVV10": 1.34, "rev-vdW-DF2": 1.13, "optB88-vdW": 1.29, "spread": "0.21 eV (16%)"}, "vibrations": "calculated", "log10_rate_per_molecule_per_second": {"r²SCAN+rVV10": [3.2, 6.1, 8.0], "rev-vdW-DF2": [5.7, 8.0, 9.2], "optB88-vdW": [4.8, 7.2, 8.6], "spread": [2.5, 1.9, 1.2]}, "notes_on_the_results": {"doubts": ["The layer is crowded, in that its weakest molecule gains 0.6 eV less than a lone one in r²SCAN+rVV10. Any one molecule's loss can relieve that, so a fast loss may only thin the layer."]}}}, "Ta₂O₅": {"form": "a layer of C₂H₅O from EtOH, held by O–Ta bonds, in place of some of the face's OH (EtOH + OH* → C₂H₅O* + H₂O)", "molecules_in_the_cell": 6, "molecules_per_nm2": 4.7, "height_Å": 1.7, "bonds_to_the_face": {"O–Ta": {"for_each_molecule": 1.3, "mean_Å": 2.02}}, "share_of_the_face_hidden_from_above": 0.81, "widest_opening_from_above_Å": 2.3, "widest_opening_with_one_missing_Å": 3.1, "energy_of_adding_the_first_eV": {"r²SCAN+rVV10": -0.31, "rev-vdW-DF2": -0.31, "optB88-vdW": -0.37, "HSE06-D3(BJ)": -0.35, "ωB97M-V": -0.33, "spread": "0.06 eV (19%)"}, "loss_by_heat": {"equation": "C₂H₅O* → C₂H₄ + O* + H*", "doubts": ["Some of these results are doubtful; see the notes after them."], "reaction_energy_with_the_by_product_in_the_gas_eV": {"r²SCAN+rVV10": 1.8, "rev-vdW-DF2": 1.71, "optB88-vdW": 1.79, "HSE06-D3(BJ)": 1.88, "ωB97M-V": 1.78, "spread": "0.17 eV (9%)"}, "vibrations": "calculated", "log10_rate_per_molecule_per_second": {"r²SCAN+rVV10": [-9.9, -5.6, -2.7], "rev-vdW-DF2": [-8.9, -4.8, -2.0], "optB88-vdW": [-9.1, -4.9, -2.1], "HSE06-D3(BJ)": [-12.1, -7.4, -4.2], "ωB97M-V": [-13.4, -8.4, -5.0], "spread": [4.5, 3.6, 3.0]}, "notes_on_the_results": {"doubts": ["The layer is crowded, in that its weakest molecule gains 0.4 eV less than a lone one in r²SCAN+rVV10. Any one molecule's loss can relieve that, so a fast loss may only thin the layer."]}}, "loss_by_H₂": {"equation": "C₂H₅O* + H₂ → EtOH + H*", "doubts": ["Where a top has no imaginary vibration, its softest one is taken as the reaction's.", "Some of these results are doubtful; see the notes after them."], "reaction_energy_with_the_by_product_in_the_gas_eV": {"r²SCAN+rVV10": 1.94, "rev-vdW-DF2": 1.79, "optB88-vdW": 1.99, "HSE06-D3(BJ)": 1.75, "ωB97M-V": 1.95, "spread": "0.24 eV (12%)"}, "vibrations": "calculated", "log10_rate_per_molecule_per_second": {"r²SCAN+rVV10": [-15.6, -11.0, -8.1], "rev-vdW-DF2": [-13.7, -9.6, -7.2], "optB88-vdW": [-16.2, -11.5, -8.4], "HSE06-D3(BJ)": [-13.3, -9.3, -7.0], "ωB97M-V": [-15.7, -11.2, -8.6], "spread": [2.9, 2.2, 1.6]}, "notes_on_the_results": {"doubts": ["A stretch of its way has no located saddle, and a higher one may lie there.", "Its top has no imaginary vibration among the atoms that were moved, so it's very flat, or needs more of the face to move.", "The layer is crowded, in that its weakest molecule gains 0.4 eV less than a lone one in r²SCAN+rVV10. Any one molecule's loss can relieve that, so a fast loss may only thin the layer."]}}}}, "precursor_on_a_full_layer": {"Ru(0001)": {"note": "These take the layer as given, though r²SCAN+rVV10 doesn't show it to stay at 150 or 250 or 350 °C.", "cell": "1.57 nm², with 172 atoms in the slab and its layer, 2×2 k-points and a cutoff of 540 eV", "doubts": ["Some of these results are doubtful; see the notes after them."], "whole_molecule": {"held_by": "no bond or hydrogen bond, going by distances", "shortest_distances_Å": {"its O to an inhibitor's H": 2.62}, "height_of_its_Ru_above_the_undisturbed_layer's_highest_heavy_atom_Å": 2.7, "bader_charge_of_the_bound_molecule_e": -0.02, "binding_energy_eV": {"r²SCAN+rVV10": -0.47, "rev-vdW-DF2": -0.37, "optB88-vdW": -0.57, "spread": "0.20 eV (43%)"}, "vibrations": "estimated", "desorption": {"log10_rate_constant_per_second": {"r²SCAN+rVV10": ["at once", "at once", "at once"], "rev-vdW-DF2": ["at once", "at once", "at once"], "optB88-vdW": [12.1, "at once", "at once"]}}}, "fastest_reaction_by_r²SCAN+rVV10_at_250_C": {"equation": "Ru(tmm)(CO)₃ → C₇H₅O₃Ru* + H*, by C–H scission", "doubts": ["Some of these results are doubtful; see the notes after them."], "sort": "scission of one of its C–H bonds", "lengths_at_its_top_Å": {"C–H, parting": 1.68}, "reaction_energy_eV": {"r²SCAN+rVV10": 0.02, "rev-vdW-DF2": 0.45, "optB88-vdW": 0.33, "spread": "0.43 eV"}, "vibrations": "estimated", "log10_prefactor_per_second_at_250_C": 11.9, "notes_on_the_results": {"doubts": ["By r²SCAN+rVV10 at 250 °C its H could return within a second, so its rate holds only if that H is carried off.", "Its saddle wasn't followed down to the reactants and the products.", "The search moved inhibitors by up to 2.1 Å across the face, and the energies include that. No barrier to those moves was calculated, so the layer may block more than this shows."]}}, "notes_on_the_results": {"doubts": ["The whole precursor also has a lower state between the inhibitors. The rates don't wait in it, and so may be too high where it's cool."]}}, "Ta₂O₅": {"cell": "1.27 nm², with 138 atoms in the slab and its layer, 1×1 k-points and a cutoff of 540 eV", "not_searched": ["The layer leaves no site for addition of the face's O–H to its tmm ligand and its Ru."], "whole_molecule": {"held_by": "no bond or hydrogen bond, going by distances", "shortest_distances_Å": {"its H to an inhibitor's H": 2.18}, "height_of_its_Ru_above_the_undisturbed_layer's_highest_heavy_atom_Å": 1.5, "bader_charge_of_the_bound_molecule_e": -0.02, "binding_energy_eV": {"r²SCAN+rVV10": -0.52, "rev-vdW-DF2": -0.41, "optB88-vdW": -0.67, "HSE06-D3(BJ)": -0.55, "ωB97M-V": -0.58, "spread": "0.26 eV (50%)"}, "vibrations": "estimated", "desorption": {"log10_rate_constant_per_second": {"r²SCAN+rVV10": [12.6, "at once", "at once"], "rev-vdW-DF2": ["at once", "at once", "at once"], "optB88-vdW": [10.9, 12.2, 13.1], "HSE06-D3(BJ)": [12.3, "at once", "at once"], "ωB97M-V": [12.0, "at once", "at once"]}}}}}, "precursor_on_a_layer_with_one_molecule_missing": {"Ru(0001)": {"note": "These take the layer as given, though r²SCAN+rVV10 doesn't show it to stay at 150 or 250 or 350 °C.", "cell": "1.57 nm², with 164 atoms in the slab and its layer, 2×2 k-points and a cutoff of 540 eV", "whole_molecule": {"held_by": "no bond or hydrogen bond, going by distances", "shortest_distances_Å": {"its O to an inhibitor's H": 2.68}, "height_of_its_Ru_above_the_undisturbed_layer's_highest_heavy_atom_Å": 3.0, "bader_charge_of_the_bound_molecule_e": -0.01, "binding_energy_eV": {"r²SCAN+rVV10": -0.42, "rev-vdW-DF2": -0.33, "optB88-vdW": -0.53, "spread": "0.20 eV (48%)"}, "vibrations": "estimated", "desorption": {"log10_rate_constant_per_second": {"r²SCAN+rVV10": ["at once", "at once", "at once"], "rev-vdW-DF2": ["at once", "at once", "at once"], "optB88-vdW": [12.6, "at once", "at once"]}}}, "other_reactions": [{"equation": "Ru(tmm)(CO)₃ → C₇H₅O₃Ru* + H*, by C–H scission", "doubts": ["Its product was made from a whole precursor that had reached the metal, by moving one H atom, and no path to that form was searched.", "Some of these results are doubtful; see the notes after them."], "notes_on_the_results": {"doubts": ["The search moved inhibitors by up to 1.6 Å across the face, and the energies include that. No barrier to those moves was calculated, so the layer may block more than this shows."]}}], "notes_on_the_results": {"doubts": ["The whole precursor binds more strongly once it has entered between the inhibitors, which is listed as a reaction."]}}, "Ta₂O₅": {"cell": "1.27 nm², with 132 atoms in the slab and its layer, 1×1 k-points and a cutoff of 540 eV", "whole_molecule": {"held_by": "no bond or hydrogen bond, going by distances", "shortest_distances_Å": {"its H to an inhibitor's H": 2.16}, "height_of_its_Ru_above_the_undisturbed_layer's_highest_heavy_atom_Å": 1.4, "bader_charge_of_the_bound_molecule_e": 0.0, "binding_energy_eV": {"r²SCAN+rVV10": -0.65, "rev-vdW-DF2": -0.54, "optB88-vdW": -0.8, "HSE06-D3(BJ)": -0.71, "ωB97M-V": -0.72, "spread": "0.26 eV (40%)"}, "vibrations": "estimated", "desorption": {"log10_prefactor_per_second_at_250_C": 17.6, "log10_rate_constant_per_second": {"r²SCAN+rVV10": [11.1, 12.4, "at once"], "rev-vdW-DF2": [12.5, "at once", "at once"], "optB88-vdW": [9.3, 10.9, 12.0], "HSE06-D3(BJ)": [10.4, 11.8, 12.7], "ωB97M-V": [10.3, 11.7, 12.7], "spread": [3.2, null, null]}}}, "fastest_reaction_by_r²SCAN+rVV10_at_250_C": {"equation": "O–H* + Ru(tmm)(CO)₃ → O–Ru(CO)₃(tmm·H)*", "sort": "addition of the face's O–H to its tmm ligand and its Ru", "lengths_at_its_top_Å": {"O–H, parting": 1.44, "H–C, forming": 1.33, "Ru–O, forming": 3.48}, "vibrations": "calculated and estimated", "log10_prefactor_per_second_at_250_C": 12.2}, "other_reactions": [{"equation": "[C₂H₅O]* + Ru(tmm)(CO)₃ → [C₂H₅O]Ru(tmm)(CO)₂* + CO, where the inhibitor's group is in square brackets", "doubts": ["Some of these results are doubtful; see the notes after them."], "r²SCAN+rVV10": {"reaction_energy_with_the_by_product_in_the_gas_eV": 1.0}, "notes_on_the_results": {"doubts": ["Its saddle wasn't followed down to the reactants and the products."]}}]}}, "comparison": {"about": "These are calculated steps on ideal slabs, and no forecast of whether or where a film grows, even where the methods agree. A rule that we built on such steps called 22 of 50 published cases of selective deposition rightly (44%), where always saying “no selectivity” gets 25. What follows comes from the same states as the rates above. The precursor's uptake is how often an empty site gains it for at least a second. Where the bound molecule stays that long, every collision is assumed to count, less any that a calculated saddle before that state turns back. Otherwise it's the collisions times the chance of its likeliest reaction that leaves its central atom there. It has a range where a product can fall back or carry that atom off, or where the whole molecule, if it ignored its neighbours, would fill most sites but leaves within a second, as the further step that uses that state up takes a second or no time. Where r²SCAN+rVV10 has a by-product leave within that second, its calculated exit is the further step, and gives no range. By our own criterion the inhibitor stays where a lone molecule takes the layer's form within 100 s at 100 Pa, and then can't return to the gas within a second. A form that loses an H to a metal, or an acidic one to a bare metallic nitride's N or a metal's adsorbed O (whose hop to the metal is assumed), stays instead unless it's over 0.2 eV uphill in free energy, with that H adsorbed or gone as H₂ at 0.1 Pa, and always where we lack the H's energy. The layer is then taken to be complete, unless heat removes one of its molecules, or takes one over the top of a scission on a metal (other than a β hydrogen's), within a second, which may only thin it, and the precursor then has no rate. Nor has it where a form that wouldn't last crosses such a top, or loses one of two fragments other than H, sooner than it returns to the gas. Otherwise, where no form stays the surface is taken to be clean, though a few molecules may still break there, and where only another form does, whose layer wasn't calculated, the precursor has no rate. A layer is full by our own cut-off on what a further molecule gains, and a missing molecule's site is as it was before the inhibitor came. Further bonds, cross-links and reactions of a molecule's leftover ligands are left out, and only a few sorts of loss were searched. A form that has given off a by-product is assumed not to return, though on a hydroxylated oxide it might, by taking a neighbouring OH's proton.", "the_inhibitor's_fate": {"Ru(0001)": {"r²SCAN+rVV10": ["thins or decomposes", "thins or decomposes", "thins or decomposes"], "rev-vdW-DF2": ["thins or decomposes", "thins or decomposes", "thins or decomposes"], "optB88-vdW": ["thins or decomposes", "thins or decomposes", "thins or decomposes"]}, "Ta₂O₅": {"r²SCAN+rVV10": ["stays", "stays", "stays"], "rev-vdW-DF2": ["stays", "stays", "stays"], "optB88-vdW": ["stays", "stays", "stays"], "HSE06-D3(BJ)": ["stays", "stays", "stays"], "ωB97M-V": ["stays", "stays", "stays"]}}, "log10_of_the_precursor's_uptake_on_Ru(0001)_over_that_on_Ta₂O₅": {"without the inhibitor": {"r²SCAN+rVV10": [7.5, 7.0, 7.5], "rev-vdW-DF2": [8.4, 8.0, "7.2 to 9.3"], "optB88-vdW": [5.2, 5.1, "5.0 to 6.2"], "spread": [3.2, 2.9, 3.1]}}, "at_250_C": {"the inhibitor": "By r²SCAN+rVV10, on Ru(0001) the inhibitor thins or decomposes, and on Ta₂O₅ it stays. On Ru(0001) the layer's form lasts only if the H that it loses is carried off. On Ru(0001) heat removes a better-held molecule of the layer in about 10^-6 s (C₂H₅O* → C₂H₄O + H*, +1.3 eV). What that leaves can differ from the calculated gap.", "without the inhibitor": "By r²SCAN+rVV10, on Ru(0001) the precursor binds by 4.2 eV and stays, and is assumed to be taken up at every collision, which is an upper limit, as any barrier on its way in is left out. On Ru(0001) its bound state already has a bond far longer than in the gas, and so is partly reacted. On Ta₂O₅ the precursor is taken up by reacting (O–H* + Ru(tmm)(CO)₃ → O–Ru(CO)₃(tmm·H)*), at about 10^-3 s⁻¹. On Ta₂O₅ that reaction may have an easier way than the one that is given, so the rate may be too low. Its calculated uptake is at least tenfold faster on Ru(0001) by all 3 methods."}}, "run_times": {"about": "Measured hours of all the calculations that this pair draws on, most of which other records share. A card is a GPU.", "programs": ["dft", "dft", "PET-MAD-S 1.6.0", "dft-python", "simple-dftd3 1.7"], "r²SCAN+rVV10": {"core_hours": 2012.76, "card_hours": 0.29}, "rev-vdW-DF2": {"core_hours": 295.55}, "optB88-vdW": {"core_hours": 294.04}, "HSE06-D3(BJ)": {"core_hours": 162.05, "card_hours": 0.07}, "ωB97M-V": {"core_hours": 621.98, "card_hours": 0.19}, "searches, and other runs": {"core_hours": 892.97, "card_hours": 0.45}}}